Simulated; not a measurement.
{"formula": "Mo3S4", "space_group": "P-1", "property": "altermagnetism and spin splitting", "method": {"name": "r²SCAN", "program": "dft", "known_error": "Its classing of a given order agreed with a second analysis for all 137 antiferromagnets in our tests, so it is as sure as the calculated order and structure."}, "notes": ["The remaining notes are on the crystal's structure and ground state.", "The measured crystal that matches it was made under high pressure, and may be only metastable at normal pressure.", "A real form can lie above another if it is made at high pressure or temperature. DFT can also misrank two forms, as r²SCAN puts rutile above anatase, and hcp Co above bcc."], "caution": "The crystal's structure or ground state is in some doubt; see the notes after the results.", "structure": {"cell": {"a": 6.394, "b": 6.652, "c": 6.832, "alpha": 104.17, "beta": 117.54, "gamma": 103.95}, "sites": [["Mo", "2i", 0.0156, 0.0137, 0.3075], ["Mo", "2i", 0.2875, 0.5017, 0.0057], ["Mo", "2i", 0.4429, 0.9815, 0.6766], ["S", "2i", 0.0115, 0.7051, 0.4301], ["S", "2i", 0.0579, 0.7689, 0.9769], ["S", "2i", 0.4475, 0.2143, 0.0324], ["S", "2i", 0.4623, 0.2789, 0.5465]], "relaxed_in": "r²SCAN", "starting_structure": "a measured one from the Crystallography Open Database"}, "values": {"is_altermagnet": false, "largest_spin_moment_within_a_sphere_μB": 0.28}, "ground_state": {"method": "r²SCAN", "program": "dft", "energy_above_hull_meV_per_atom": 74, "magnetic_order": "antiferromagnetic"}, "notes_on_the_results": {"notes": ["In the calculated order, spins are parallel out to 2.76 Å, and opposed in all of the Mo2–Mo2 pairs at 3.64 Å. An element's sites are numbered as they come in the structure. The real crystal's pattern can be another.", "It isn't an altermagnet, since a translation takes one spin's atoms to the other's, which makes the two spins' bands the same at every k-point. None of the orders that were searched is one.", "The remaining notes are on the crystal's structure and ground state.", "Another structure of this formula, a measured one (COD 1539033) in space group R-3, lies 23 meV per atom below the crystal.", "DFT often gives a metal weak moments that the real one lacks, so this one's may not be real."]}}